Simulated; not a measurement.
{"material": "amorphous SiO₂/largely crystalline HfO₂ with an oxide layer of 50% Na and 50% Ti", "family": "dipole layers between amorphous silica and largely crystalline hafnia", "design": {"dopant": "Ti", "codopant": "Na", "share": 50}, "added_cations_1e14_per_cm2": {"Na": 3.63, "Ti": 3.63}, "method": "Learned potentials made this structure. NEP89 quenched the two films, and PET-MAD relaxed them, and then, with every mass set to 25 u, melted the middle of the stack at 5000 K, held it at 3200 K for 4.5 ps, cooled it to 1400 K in 9 ps and then to 100 K, and relaxed it. r²SCAN at 500 eV (PAW, Γ point, dipole correction) then relaxed it for up to 12 steps, towards 0.12 eV/Å. Atoms tagged 0 stayed where the potentials put them, and those tagged 2 moved as one body. The undoped stacks' and crystalline oxides' values were calculated beforehand in the DFT code, with the same PAW files. A threshold shift is the vacuum step of a blank, which is the same stack with a layer of HfO₂, less this stack's.", "check_against_measurements": "This method missed its check: for six elements, differences between mean shifts were 0.32 V off, where 0.25 was allowed and predicting no change gives 0.44. That supports a large change's direction, and not its size. The other quantities are unchecked. No measured shift was compared for Na. Measured with Ti alone, in other stacks: about +0.25 V for 1 nm of its oxide (Maeng et al., Applied Physics Letters 96, 082905, 2010).", "limits": "There is no silicon channel, gate metal or fixed charge, and the layer was put at the interface by hand. The potentials have no explicit long-range electrostatics. PET-MAD's energies favour large dipoles more than r²SCAN's do, so it probably exaggerates differences between layers. The slab's free faces can set its gap. The melt's height is fixed by an assumed volume for each oxide, which the added thickness mostly repeats.", "note": "This is one small glass. Its step scatters from glass to glass by 0.6 to 1.2 V, depending on the layer, so only the mean of many is a prediction. A state's shares are as the DFT code divides it among the atoms, and another division would give other shares.", "zero_of_the_shifts": "The blank only adds HfO₂ to HfO₂, which should shift nothing, yet its vacuum step lies 0.26 ± 0.05 V from that of the stack with no layer, for an unknown cause. So the zero of these shifts is unsure by about that much, and those from the blank were mostly more negative than the measured ones.", "threshold_shift_of_all_cells_V": {"mean": -0.97, "standard_error": 0.075, "cells": 127, "mean_from_the_stack_with_no_layer": -0.704}, "r2SCAN": {"vacuum_step_hafnia_less_silica_eV": -0.454, "slab_gap_eV": 3.453, "highest_filled_state_shares": {"O": 0.95, "Si": 0.0, "Hf": 0.04, "Na": 0.0, "Ti": 0.01}, "lowest_empty_state_shares": {"O": 0.2, "Si": 0.0, "Hf": 0.04, "Na": 0.0, "Ti": 0.76}, "threshold_shift_V": -1.117, "largest_force_left_eV_per_angstrom": 0.101, "dopants": {"Na": {"effective_coordination_number": 4.17, "oxygen_bond_angstrom": 2.385, "share_of_its_oxygens_on_Si": 0.75, "share_of_its_oxygens_on_Hf": 0.25}, "Ti": {"effective_coordination_number": 4.15, "oxygen_bond_angstrom": 1.853, "share_of_its_oxygens_on_Si": 0.2, "share_of_its_oxygens_on_Hf": 0.6}}, "Si_O_Si_bridges": 43, "oxygens_on_one_Si": 11, "O_O_bonds": 0}, "structure_from_the_learned_potentials": {"cell_angstrom": [10.5, 10.5, 29.0], "elements": "O Si Si O O Si Si O O Si O O O O O O Si Si O O O O O Si O O O O O Si O O Si Si Si O O O O O Si O Si O O Si O Si O O O O O O Si Si Si O Si O Si O O O O O Si Si Si O O O O O O O Hf O O Hf Hf O Hf O Hf O O Hf O O O Hf O O Hf O Hf O O Hf O O O O Hf O O O Hf Hf O O O Hf O Hf O Hf O O O Hf O Hf O Hf O O O Hf O O Hf O O Hf O Hf O O O Hf O O Na O O O O O O O O Na Na Ti O O Ti Na Ti Ti", "tags": "011101101001001000001100111100000101100011010011010001100011010011011000122121121211212112122221111211222212211222212111211221121211122122112122111111111111111111", "positions_angstrom": [[3.617, 1.126, 7.594], [0.283, 0.848, 11.789], [6.534, 0.514, 11.378], [7.594, 0.873, 10.176], [2.63, 7.328, 5.767], [4.87, 5.493, 13.648], [3.441, 0.487, 11.409], [6.095, 4.151, 6.004], [6.88, 6.387, 10.162], [1.507, 3.139, 6.39], [9.418, 0.23, 6.221], [1.952, 8.293, 10.153], [2.141, 4.634, 6.151], [0.182, 6.115, 6.213], [5.797, 3.119, 10.486], [10.441, 2.784, 6.057], [6.279, 2.517, 6.194], [1.749, 6.162, 6.543], [7.219, 9.412, 7.072], [8.988, 1.961, 8.144], [0.316, 5.01, 16.845], [1.776, 0.273, 11.74], [2.459, 2.173, 5.493], [8.832, 9.543, 7.173], [4.747, 4.115, 12.746], [5.298, 7.783, 11.508], [8.778, 8.166, 10.698], [5.018, 8.296, 14.34], [9.32, 8.074, 6.777], [2.61, 7.685, 8.862], [4.846, 8.746, 6.534], [6.202, 2.205, 7.793], [6.778, 5.261, 6.994], [8.634, 9.003, 12.094], [9.443, 6.507, 7.149], [10.255, 1.206, 10.284], [6.39, 1.759, 12.461], [1.699, 2.822, 7.984], [9.465, 6.393, 8.78], [7.808, 2.2, 5.742], [4.424, 8.151, 12.828], [3.777, 6.583, 13.028], [3.26, 8.761, 6.31], [8.677, 7.937, 13.306], [5.09, 1.649, 5.477], [9.194, 1.832, 6.519], [2.89, 1.354, 9.944], [0.349, 5.419, 15.3], [9.324, 9.931, 8.672], [9.029, 5.658, 11.358], [3.969, 6.852, 9.176], [2.619, 8.9, 7.788], [6.53, 4.688, 8.494], [9.877, 10.053, 12.254], [5.193, 2.756, 11.975], [3.077, 2.262, 8.621], [6.088, 8.315, 7.44], [6.265, 6.781, 6.95], [8.527, 6.628, 10.15], [3.605, 9.494, 12.433], [3.602, 1.123, 5.963], [3.792, 1.926, 12.199], [8.343, 5.433, 6.65], [1.749, 6.509, 8.15], [7.226, 9.793, 12.184], [0.23, 2.205, 12.644], [5.746, 3.326, 8.871], [8.973, 0.892, 9.355], [5.427, 7.211, 10.018], [5.972, 8.356, 9.072], [3.092, 10.142, 5.46], [4.138, 3.494, 8.721], [7.098, 2.628, 19.985], [0.314, 7.898, 21.516], [0.362, 9.649, 23.471], [6.432, 5.862, 13.487], [1.728, 9.648, 21.996], [0.688, 2.098, 17.384], [7.183, 9.555, 19.841], [6.977, 2.641, 22.015], [9.372, 7.341, 19.456], [5.566, 0.896, 21.526], [3.738, 4.705, 19.751], [8.9, 7.862, 17.657], [9.569, 4.392, 23.107], [2.914, 7.783, 17.154], [8.421, 9.645, 23.537], [7.611, 4.365, 19.159], [1.772, 9.605, 19.954], [8.088, 4.391, 21.728], [5.764, 8.254, 17.197], [6.977, 6.142, 22.014], [3.164, 9.646, 23.531], [8.423, 6.145, 23.536], [1.728, 2.647, 21.994], [9.632, 0.284, 18.759], [4.404, 0.878, 19.625], [2.081, 5.985, 19.952], [4.126, 2.794, 19.98], [6.98, 9.643, 22.01], [7.959, 0.736, 16.96], [2.909, 0.978, 18.321], [5.607, 2.641, 23.487], [5.561, 4.39, 21.528], [1.727, 6.148, 21.996], [2.843, 7.898, 21.712], [0.664, 7.688, 18.642], [8.091, 7.893, 21.723], [9.567, 7.894, 23.106], [5.886, 8.033, 19.206], [4.286, 9.211, 19.502], [5.563, 7.886, 21.528], [8.422, 2.641, 23.54], [9.569, 0.894, 23.105], [5.608, 6.139, 23.487], [0.232, 8.311, 16.713], [0.311, 4.396, 21.515], [0.307, 3.849, 18.426], [9.638, 9.642, 15.679], [0.719, 7.002, 15.222], [0.364, 2.647, 23.472], [4.447, 4.002, 16.745], [8.939, 3.104, 18.36], [4.31, 4.395, 23.109], [5.606, 9.643, 23.478], [2.671, 7.842, 19.184], [1.625, 1.23, 14.89], [2.845, 0.895, 21.71], [5.988, 4.351, 17.982], [4.31, 7.894, 23.109], [1.082, 10.125, 17.168], [7.223, 6.416, 19.813], [1.004, 0.791, 19.131], [2.841, 4.4, 21.713], [0.363, 6.145, 23.473], [7.697, 0.935, 18.91], [0.316, 0.901, 21.515], [4.311, 0.894, 23.107], [9.512, 2.047, 15.274], [1.296, 2.7, 19.864], [8.094, 0.893, 21.72], [8.335, 6.02, 13.183], [3.164, 2.646, 23.523], [3.164, 6.148, 23.528], [1.427, 8.522, 12.266], [2.977, 4.41, 17.938], [3.851, 2.3, 16.093], [5.045, 0.228, 10.805], [5.788, 0.928, 18.358], [9.37, 5.229, 14.59], [4.514, 5.226, 15.19], [1.233, 4.277, 14.5], [9.508, 5.405, 19.259], [2.332, 3.787, 12.532], [7.425, 9.258, 15.868], [9.743, 0.716, 16.623], [4.463, 6.576, 19.321], [3.774, 10.1, 15.992], [4.307, 8.425, 16.128], [1.31, 10.215, 9.167], [0.478, 2.506, 14.476], [2.654, 0.949, 16.444]]}, "structure_after_r2SCAN": {"cell_angstrom": [10.5, 10.5, 29.0], "elements": "O Si Si O O Si Si O O Si O O O O O O Si Si O O O O O Si O O O O O Si O O Si Si Si O O O O O Si O Si O O Si O Si O O O O O O Si Si Si O Si O Si O O O O O Si Si Si O O O O O O O Hf O O Hf Hf O Hf O Hf O O Hf O O O Hf O O Hf O Hf O O Hf O O O O Hf O O O Hf Hf O O O Hf O Hf O Hf O O O Hf O Hf O Hf O O O Hf O O Hf O O Hf O Hf O O O Hf O O Na O O O O O O O O Na Na Ti O O Ti Na Ti Ti", "tags": "011101101001001000001100111100000101100011010011010001100011010011011000122121121211212112122221111211222212211222212111211221121211122122112122111111111111111111", "positions_angstrom": [[3.617, 1.126, 7.594], [0.334, 0.832, 11.751], [6.554, 0.538, 11.385], [7.624, 0.9, 10.19], [2.63, 7.328, 5.767], [4.913, 5.517, 13.58], [3.474, 0.487, 11.425], [6.095, 4.151, 6.004], [6.894, 6.379, 10.138], [1.507, 3.139, 6.39], [9.418, 0.23, 6.221], [1.956, 8.276, 10.161], [2.141, 4.634, 6.151], [0.182, 6.115, 6.213], [5.812, 3.112, 10.475], [10.441, 2.784, 6.057], [6.279, 2.517, 6.194], [1.749, 6.162, 6.543], [7.219, 9.412, 7.072], [8.988, 1.961, 8.144], [0.666, 5.013, 16.681], [1.809, 0.215, 11.695], [2.459, 2.173, 5.493], [8.832, 9.543, 7.173], [4.729, 4.162, 12.657], [5.329, 7.804, 11.47], [8.765, 8.181, 10.684], [5.204, 8.292, 14.258], [9.32, 8.074, 6.777], [2.61, 7.685, 8.862], [4.846, 8.746, 6.534], [6.202, 2.205, 7.793], [6.778, 5.261, 6.994], [8.648, 9.021, 12.082], [9.443, 6.507, 7.149], [10.299, 1.192, 10.248], [6.4, 1.784, 12.462], [1.699, 2.822, 7.984], [9.465, 6.393, 8.78], [7.808, 2.2, 5.742], [4.499, 8.177, 12.806], [3.822, 6.632, 13.006], [3.26, 8.761, 6.31], [8.712, 7.956, 13.292], [5.09, 1.649, 5.477], [9.194, 1.832, 6.519], [2.91, 1.371, 9.947], [0.562, 5.483, 15.154], [9.324, 9.931, 8.672], [9.06, 5.687, 11.368], [3.969, 6.852, 9.176], [2.619, 8.9, 7.788], [6.53, 4.688, 8.494], [9.893, 10.068, 12.224], [5.194, 2.768, 11.967], [3.077, 2.262, 8.621], [6.088, 8.315, 7.44], [6.265, 6.781, 6.95], [8.533, 6.635, 10.154], [3.668, 9.521, 12.445], [3.602, 1.123, 5.963], [3.798, 1.938, 12.199], [8.343, 5.433, 6.65], [1.749, 6.509, 8.15], [7.245, 9.816, 12.186], [0.33, 2.212, 12.559], [5.746, 3.326, 8.871], [8.991, 0.893, 9.355], [5.44, 7.199, 10.003], [5.972, 8.356, 9.072], [3.092, 10.142, 5.46], [4.138, 3.494, 8.721], [7.413, 2.637, 19.842], [0.61, 7.901, 21.378], [0.659, 9.652, 23.332], [6.486, 5.836, 13.389], [2.025, 9.65, 21.858], [0.994, 2.122, 17.278], [7.521, 9.51, 19.706], [7.274, 2.644, 21.876], [9.637, 7.388, 19.32], [5.862, 0.899, 21.388], [4.019, 4.703, 19.629], [9.186, 7.905, 17.512], [9.865, 4.395, 22.968], [3.155, 7.808, 17.043], [8.717, 9.648, 23.398], [7.938, 4.374, 19.022], [2.081, 9.634, 19.815], [8.385, 4.394, 21.589], [6.042, 8.247, 17.08], [7.273, 6.145, 21.876], [3.46, 9.649, 23.392], [8.719, 6.148, 23.398], [2.024, 2.65, 21.855], [9.927, 0.282, 18.636], [4.685, 0.875, 19.501], [2.345, 5.979, 19.805], [4.483, 2.802, 19.817], [7.277, 9.646, 21.872], [8.26, 0.782, 16.851], [3.206, 0.997, 18.185], [5.903, 2.644, 23.348], [5.858, 4.393, 21.39], [2.023, 6.151, 21.858], [3.14, 7.901, 21.574], [0.936, 7.739, 18.53], [8.388, 7.896, 21.584], [9.864, 7.897, 22.968], [6.164, 8.024, 19.085], [4.578, 9.203, 19.38], [5.859, 7.89, 21.389], [8.718, 2.644, 23.401], [9.866, 0.897, 22.967], [5.904, 6.142, 23.348], [0.52, 8.362, 16.602], [0.608, 4.399, 21.376], [0.635, 3.906, 18.309], [9.945, 9.704, 15.543], [0.95, 7.063, 15.069], [0.661, 2.65, 23.333], [4.765, 3.984, 16.636], [9.287, 3.127, 18.256], [4.607, 4.398, 22.97], [5.903, 9.646, 23.339], [2.94, 7.852, 19.073], [1.858, 1.294, 14.784], [3.142, 0.898, 21.572], [6.356, 4.353, 17.801], [4.607, 7.897, 22.97], [1.385, 10.16, 17.048], [7.523, 6.419, 19.681], [1.296, 0.82, 19.002], [3.138, 4.402, 21.574], [0.66, 6.148, 23.334], [7.996, 0.932, 18.798], [0.613, 0.904, 21.376], [4.608, 0.897, 22.968], [9.771, 2.145, 15.199], [1.632, 2.727, 19.734], [8.39, 0.896, 21.581], [8.399, 6.036, 13.199], [3.461, 2.649, 23.384], [3.461, 6.151, 23.389], [1.47, 8.465, 12.318], [3.298, 4.39, 17.812], [4.163, 2.3, 15.951], [5.071, 0.253, 10.798], [6.093, 0.858, 18.256], [9.515, 5.326, 14.583], [4.633, 5.248, 15.13], [1.381, 4.382, 14.241], [9.824, 5.452, 19.095], [2.32, 3.913, 12.179], [7.738, 9.23, 15.827], [10.039, 0.773, 16.493], [4.755, 6.559, 19.189], [4.043, 10.118, 15.882], [4.564, 8.444, 16.053], [1.342, 10.203, 9.206], [0.722, 2.569, 14.353], [2.936, 0.983, 16.32]]}, "run_times": ["melt and quench of 2 cells with the learned potential PET-MAD, 64 runs (162 atoms): 1,758 to 5,861 s each on 4 vCPUs (AMD EPYC, Intel Xeon).", "r²SCAN relaxation, 127 runs (162 atoms): 90 to 885 s each on 16 vCPUs (AMD EPYC, Intel Xeon).", "HSE06 single point, 4 runs (162 atoms): 445 to 780 s each on 16 vCPUs (AMD EPYC, Intel Xeon)."]}